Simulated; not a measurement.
{"formula": "Sr8PdRh3O16", "space_group": "I-4", "property": "band gap", "method": {"name": "HSE06, without phonons or spin–orbit coupling", "program": "dft", "known_error": "In our one test on a magnet of a 4d or 5d metal HSE06's gap was about 2 eV wider than the measured one, and in 44 magnetic insulators of 3d metals it missed by 0.7 eV on average."}, "notes": ["The least direct gap is taken within one spin.", "Whether the gap is direct is judged in the zone of the magnetic cell, which is 4 times as large as the crystal's primitive cell and folds its bands.", "An atomic sphere holds only a third to three quarters of a 4d or 5d ion's spin.", "The remaining notes are on the crystal's structure and ground state.", "Without a U, r²SCAN can turn an insulating oxide or halide with moments into a metal.", "r²SCAN can give a metal moments that are too large, or that the real one lacks, and can choose the wrong order."], "caution": "Some of these results are doubtful; see the notes after them.", "structure": {"cell": {"a": 5.461, "c": 25.844}, "sites": [["Sr", "4e", 0, 0, 0.176], ["Sr", "4e", 0, 0, 0.3241], ["Sr", "4f", 0, 0.5, 0.0743], ["Sr", "4f", 0, 0.5, 0.5743], ["Pd", "2a", 0, 0, 0], ["Rh", "2b", 0, 0, 0.5], ["Rh", "2c", 0, 0.5, 0.25], ["Rh", "2d", 0, 0.5, 0.75], ["O", "4e", 0, 0, 0.0801], ["O", "4e", 0, 0, 0.421], ["O", "4f", 0, 0.5, 0.1704], ["O", "4f", 0, 0.5, 0.6704], ["O", "8g", 0.1928, 0.3047, 0.5], ["O", "8g", 0.201, 0.2009, 0.25]], "relaxed_in": "r²SCAN", "starting_structure": "a guess, made by putting other elements into another crystal's structure, and relaxing or resizing it with learned potentials"}, "values": {"band_gap_eV": 1.2, "gap_type": "indirect", "least_direct_gap_eV": 1.39, "sizes_of_the_largest_moments_within_atomic_spheres_μB": {"Rh": 0.56, "O": 0.11}}, "ground_state": {"method": "r²SCAN", "program": "dft", "energy_above_hull_meV_per_atom": 6, "band_gap_eV": 0.0, "magnetic_order": "ferromagnetic", "kind_of_order_is_decided_in_this_method": false}, "notes_on_the_results": {"notes": ["Both edges belong to the minority spin.", "HSE06 can hold up moments and open a false gap in a compound of a 4d or 5d metal that is really a metal, as many ruthenates and molybdates are.", "The structure was relaxed as a metal's, since r²SCAN leaves it no gap.", "The remaining notes are on the crystal's structure and ground state.", "The magnetic order is undecided, since the lowest states are too close to rank with confidence.", "A distortion to a lower symmetry shifts atoms by up to 0.04 Å, which is averaged out in the structure that is given.", "The ground state leaves out spin–orbit coupling, which is strong on Rh, and can change or remove the moments, and with them the order and any gap."]}, "run_times": {"this_property": ["HSE06 single point with band energies (112 atoms, 6 k-points, bands at 3 k-points, spin-polarised): 12 min on 32 vCPUs (Intel Xeon)."]}}